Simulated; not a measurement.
{"formula": "PrAl3Br12", "space_group": "P3_121", "property": "relaxed structure and formation energy", "method": {"name": "r²SCAN+rVV10", "program": "our DFT code", "known_error": "On crystals of molecules or chains in our tests, it missed measured formation enthalpies by 0.07 eV per atom and volumes by 3% on average. Its competing phases and elements may have used any of our builds. Put on one zero, their energies agreed within 0.13 meV per atom in nine of ten, but about one magnetic run in fifty ended in another state."}, "notes": ["The hull is built from a list of measured and predicted phases of these elements, in the same method. Most of those were relaxed by a learned potential and then loosely by DFT, which in a few left the potential's cell as it was.", "A label such as Al1 counts that element's sites, in the structure's order.", "The formation energy is relative to double hcp Pr, fcc Al and solid Br₂.", "Our list of phases has no other structure of this formula, so none was compared.", "Pr is calculated as trivalent, with its 4f electrons held in the core, so their moment and levels are left out. Its PAW file is pslibrary's, regenerated with an added f projector that was set by agreement with VASP.", "Holding 4f in the core leaves false steps in formation energy from one lanthanide to the next. The energy above the hull mostly cancels these steps. A frozen 4f shell overstates the lanthanides' contraction. In our r²SCAN tests against measured cells, insulators' volumes were typically 2% too large with Pr or Nd and 1 to 2% too small with Dy to Tm, against 0.5% too large with Y, La or Lu.", "The gap in r²SCAN+rVV10 is usually too narrow, but the 4f levels that are left out, above all Pr's and Tb's, can really lie inside a wide gap, and make the real one narrower still."], "structure": {"cell": {"a": 10.29, "c": 18.38}, "sites": [["Pr", "3a", 0.2744, 0, "1/3"], ["Al", "3b", 0.8938, 0, "5/6"], ["Al", "6c", 0.3114, 0.6807, 0.6086], ["Br", "6c", 0.0309, 0.7829, 0.0637], ["Br", "6c", 0.0755, 0.8744, 0.4709], ["Br", "6c", 0.0793, 0.5065, 0.5526], ["Br", "6c", 0.116, 0.417, 0.9798], ["Br", "6c", 0.2131, 0.4968, 0.2027], ["Br", "6c", 0.2372, 0.6998, 0.3777]], "relaxed_in": "r²SCAN+rVV10", "before_relaxation": {"source": "a calculated one from the Materials Project", "space_group": "P3_121", "cell": {"a": 10.61, "c": 18.615}, "sites": [["Pr", "3a", 0.2673, 0, "1/3"], ["Al", "3b", 0.9023, 0, "5/6"], ["Al", "6c", 0.3016, 0.6668, 0.6109], ["Br", "6c", 0.0323, 0.7977, 0.0643], ["Br", "6c", 0.0718, 0.8751, 0.4701], ["Br", "6c", 0.081, 0.4929, 0.5532], ["Br", "6c", 0.1416, 0.4237, 0.9821], ["Br", "6c", 0.221, 0.5064, 0.2076], ["Br", "6c", 0.2317, 0.7082, 0.377]]}}, "values": {"formation_energy_eV_per_atom": -1.47, "energy_above_hull_meV_per_atom": 12, "band_gap_eV": 3.81, "gap_is_direct": true, "least_direct_gap_eV": 3.81, "density_g_per_cm3": 3.49, "volume_Å3_per_atom": 35.12, "magnetic_order_without_4f_moments": "none", "dimensions_of_bonding": 1, "is_polar": false, "nearest_neighbours_Å": {"Al–Br": 2.25, "Pr–Br": 2.97}, "neighbours": {"Pr": "8 Br at 2.97 to 3.12 Å", "Al1 and Al2": "4 Br at 2.25 to 2.39 Å [AlBr₄ tetrahedron, angles 99 to 118°]", "Br1, Br2, Br3 and Br6": "1 Al at 2.31 to 2.39 Å and 1 Pr at 2.97 to 3.12 Å", "Br4 and Br5": "1 Al at 2.25 to 2.26 Å"}, "shortest_distances_of_other_pairs_Å": {"Pr–Al": 3.93}, "lowest_mixture_of_other_formulas": [{"formula": "AlBr3", "space_group": "C2/m", "share_of_atoms": 0.75, "formation_energy_eV_per_atom": -1.246, "structure_is_by_analogy": true}, {"formula": "PrBr3", "space_group": "P6_3/m", "share_of_atoms": 0.25, "formation_energy_eV_per_atom": -2.19, "structure_is_from": "the Materials Project"}], "energy_above_that_mixture_meV_per_atom": 12}, "notes_on_the_results": {"notes": ["DFT reaches this structure both by itself and after a learned potential has taken the relaxation's first steps. No distortion of lower symmetry was looked for, except any that an order of spins or orbitals brings, so the crystal may be unstable against one.", "Through its 8 Br, Pr shares edges with 4 Al. Through its 4 Br, Al1 shares edges with 2 Pr. Through its 4 Br, Al2 shares an edge with 1 Pr.", "The strongest bonds, judged by their lengths, form chains, and the shortest contact between those is Br–Br at 3.70 Å.", "The AlBr₃ in the mixture lies 26 meV per atom below a measured form, which is in space group P2_1/c (COD 1557154).", "The relaxed crystal is itself among the listed phases, one from the Materials Project, and the Materials Project or the COD lists a sample in its space group.", "No moments survive from a start with parallel spins.", "The band gap is direct, at K. The conduction bands are as low at M, to within 0.01 eV."]}, "run_times": {"relaxation_and_ground_state": ["The learned potential PET-OMat, first guess at the structure, which DFT may not use (48 atoms): 17 s on 4 vCPUs (AMD EPYC).", "Our DFT code, r²SCAN+rVV10 single point, 2 runs (48 atoms, 9 k-points, spin-polarised): 23 to 24 s each on 16 vCPUs (AMD EPYC).", "Our DFT code, r²SCAN+rVV10 relaxation, 5 runs (48 atoms): from 15 s (9 k-points, 2 steps) to 54 s (9 k-points, 11 steps) on 16 vCPUs, summing to 2.7 min.", "Our DFT code, r²SCAN+rVV10 single point with band energies, 2 runs (48 atoms, 9 k-points): 26 s (bands at 17 k-points) and 29 s (bands at 15 k-points) on 16 vCPUs (AMD EPYC).", "Together these used 72 vCPU-minutes."]}}